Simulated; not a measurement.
{"material": "amorphous SiO₂/largely crystalline HfO₂ with an oxide layer of 75% Zr and 25% Lu", "family": "dipole layers between amorphous silica and largely crystalline hafnia", "design": {"dopant": "Zr", "codopant": "Lu", "share": 25}, "added_cations_1e14_per_cm2": {"Lu": 1.81, "Zr": 5.44}, "method": "Learned potentials made this structure. NEP89 quenched the two films, and PET-MAD relaxed them, and then, with every mass set to 25 u, melted the middle of the stack at 5000 K, held it at 3200 K for 4.5 ps, cooled it to 1400 K in 9 ps and then to 100 K, and relaxed it. r²SCAN at 500 eV (PAW, Γ point, dipole correction) then relaxed it for up to 12 steps, towards 0.12 eV/Å. Atoms tagged 0 stayed where the potentials put them, and those tagged 2 moved as one body. The undoped stacks' and crystalline oxides' values were calculated beforehand in the DFT code, with the same PAW files. A threshold shift is the vacuum step of a blank, which is the same stack with a layer of HfO₂, less this stack's.", "check_against_measurements": "This method missed its check: for six elements, differences between mean shifts were 0.32 V off, where 0.25 was allowed and predicting no change gives 0.44. That supports a large change's direction, and not its size. The other quantities are unchecked. No measured shift was compared for Lu. No measured shift was compared for Zr.", "limits": "There is no silicon channel, gate metal or fixed charge, and the layer was put at the interface by hand. The potentials have no explicit long-range electrostatics. PET-MAD's energies favour large dipoles more than r²SCAN's do, so it probably exaggerates differences between layers. The slab's free faces can set its gap. The melt's height is fixed by an assumed volume for each oxide, which the added thickness mostly repeats.", "note": "This is one small glass. Its step scatters from glass to glass by 0.6 to 1.2 V, depending on the layer, so only the mean of many is a prediction. A state's shares are as the DFT code divides it among the atoms, and another division would give other shares.", "zero_of_the_shifts": "The blank only adds HfO₂ to HfO₂, which should shift nothing, yet its vacuum step lies 0.26 ± 0.05 V from that of the stack with no layer, for an unknown cause. So the zero of these shifts is unsure by about that much, and those from the blank were mostly more negative than the measured ones. This layer's mean shift is negative from the blank and positive from the stack with no layer, so the calculation doesn't show which way it moves a threshold.", "threshold_shift_of_all_cells_V": {"mean": -0.093, "standard_error": 0.061, "cells": 127, "mean_from_the_stack_with_no_layer": 0.165}, "r2SCAN": {"vacuum_step_hafnia_less_silica_eV": -1.954, "slab_gap_eV": 3.977, "highest_filled_state_shares": {"Si": 0.01, "O": 0.95, "Hf": 0.01, "Zr": 0.04, "Lu": 0.0}, "lowest_empty_state_shares": {"Si": 0.0, "O": 0.46, "Hf": 0.53, "Zr": 0.0, "Lu": 0.0}, "threshold_shift_V": 0.414, "largest_force_left_eV_per_angstrom": 0.071, "dopants": {"Lu": {"effective_coordination_number": 5.94, "oxygen_bond_angstrom": 2.265, "share_of_its_oxygens_on_Si": 0.5, "share_of_its_oxygens_on_Hf": 0.58}, "Zr": {"effective_coordination_number": 5.21, "oxygen_bond_angstrom": 2.064, "share_of_its_oxygens_on_Si": 0.48, "share_of_its_oxygens_on_Hf": 0.44}}, "Si_O_Si_bridges": 40, "oxygens_on_one_Si": 16, "O_O_bonds": 0}, "structure_from_the_learned_potentials": {"cell_angstrom": [10.5, 10.5, 30.0], "elements": "Si O Si O O O O Si Si Si O Si Si O O O O O Si O O O Si Si O O Si O O Si Si O Si O O O O O Si O O Si O O O O O Si Si O O O O Si Si O O O O O O Si Si O O O O Si O Si O O O Hf Hf O Hf Hf O Hf Hf O O O O O O O O O Hf Hf Hf O O O O O O O Hf Hf Hf Hf O O O O Hf O O O Hf O O Hf O O O O O Hf O O O O O Hf O O O O Hf O Hf Hf Hf Hf O O O O O Hf O O O Zr Zr O Zr O O Lu Zr O Zr O O Lu O O O O O O Zr", "tags": "11111001000011011001110101010110000100111000010100101100000111001011101122211121121121111122211112121112121211111212221211212212111211111211122111111111111111111111111", "positions_angstrom": [[7.124, 6.999, 10.193], [3.629, 2.252, 17.788], [4.673, 3.158, 11.756], [2.678, 9.193, 15.729], [7.034, 0.662, 9.739], [4.228, 0.771, 6.394], [3.615, 0.023, 8.748], [9.949, 6.067, 10.43], [8.544, 1.323, 6.51], [1.654, 8.799, 7.014], [7.317, 7.693, 6.491], [6.32, 3.353, 6.546], [8.808, 3.67, 11.486], [7.683, 2.981, 10.548], [10.498, 6.438, 8.935], [5.671, 3.877, 12.797], [9.639, 4.484, 10.366], [3.289, 8.769, 6.845], [4.272, 9.977, 7.363], [6.621, 8.541, 10.527], [4.4, 10.264, 14.206], [8.051, 8.342, 16.228], [1.027, 1.058, 6.225], [6.57, 2.222, 9.594], [3.034, 5.487, 8.411], [6.196, 0.155, 12.397], [7.544, 6.204, 7.134], [8.658, 6.986, 10.707], [8.376, 9.32, 8.374], [5.22, 0.911, 13.462], [10.208, 2.762, 14.001], [3.107, 3.1, 7.52], [0.102, 6.146, 7.355], [7.594, 2.522, 5.961], [7.888, 10.376, 6.094], [0.608, 8.638, 11.02], [9.104, 5.886, 6.827], [1.35, 9.315, 8.556], [0.403, 10.19, 11.179], [9.565, 0.214, 10.453], [0.258, 6.202, 11.894], [2.081, 4.222, 8.055], [1.308, 1.248, 7.831], [0.946, 4.78, 7.048], [2.177, 1.953, 5.447], [4.156, 1.868, 12.661], [8.712, 1.345, 8.154], [6.646, 9.119, 12.063], [7.343, 9.203, 7.094], [6.665, 4.953, 6.553], [8.953, 2.827, 15.024], [1.139, 9.95, 5.967], [8.219, 9.045, 12.508], [2.896, 5.135, 10.054], [8.544, 0.18, 9.278], [5.803, 9.532, 7.486], [6.145, 2.661, 8.024], [0.892, 7.412, 6.706], [7.179, 6.339, 8.712], [9.754, 2.678, 12.423], [1.684, 4.035, 9.642], [9.286, 9.672, 13.532], [2.012, 0.276, 8.942], [4.918, 3.121, 5.709], [2.875, 6.607, 10.679], [10.025, 1.533, 5.865], [1.608, 0.573, 10.492], [9.625, 8.216, 16.016], [5.21, 2.465, 10.404], [3.613, 2.255, 6.22], [6.219, 6.039, 11.096], [9.969, 8.395, 14.359], [1.924, 9.513, 22.704], [8.93, 7.841, 23.834], [0.191, 5.405, 22.226], [0.544, 8.939, 20.045], [8.901, 2.454, 21.631], [7.168, 4.218, 18.673], [8.94, 4.415, 22.732], [3.54, 5.264, 18.229], [5.512, 7.356, 19.988], [7.181, 6.596, 23.962], [7.126, 5.632, 17.365], [7.322, 0.927, 21.411], [5.428, 1.449, 23.408], [0.344, 1.746, 17.483], [9.043, 10.162, 19.508], [8.737, 2.362, 19.512], [3.595, 6.003, 20.267], [5.577, 1.704, 19.749], [3.671, 0.114, 23.241], [7.172, 0.113, 23.253], [5.428, 7.85, 23.828], [5.244, 6.247, 14.652], [3.679, 3.465, 21.24], [0.407, 6.198, 20.235], [3.852, 8.613, 19.986], [3.683, 9.036, 24.544], [5.939, 1.731, 14.717], [8.931, 1.445, 23.424], [0.091, 6.121, 18.14], [0.31, 10.4, 18.425], [3.66, 0.966, 19.26], [3.691, 5.408, 22.224], [2.127, 7.07, 18.196], [1.93, 1.449, 23.406], [7.001, 5.907, 20.204], [1.919, 6.942, 22.028], [6.641, 6.946, 16.042], [3.611, 0.958, 21.386], [9.363, 4.561, 18.334], [7.726, 0.512, 17.457], [1.904, 2.488, 21.675], [5.441, 4.422, 22.721], [0.174, 3.599, 21.039], [0.17, 0.111, 23.251], [5.421, 6.941, 22.022], [3.68, 6.594, 23.965], [3.579, 4.461, 16.32], [0.176, 9.031, 24.553], [5.14, 8.408, 16.035], [7.037, 0.286, 19.263], [7.17, 9.034, 24.553], [2.603, 9.246, 12.94], [1.94, 4.419, 22.723], [0.181, 6.59, 23.971], [7.148, 3.543, 21.132], [7.196, 5.406, 22.224], [10.25, 6.69, 16.154], [5.15, 4.309, 18.726], [0.496, 4.159, 14.447], [5.43, 9.514, 22.692], [4.747, 2.846, 16.32], [2.341, 10.109, 18.361], [0.087, 3.061, 18.991], [9.054, 8.274, 20.256], [5.43, 2.535, 21.641], [1.927, 7.845, 23.833], [6.952, 8.783, 19.992], [2.611, 6.808, 13.806], [0.102, 1.141, 21.532], [8.934, 6.938, 22.026], [8.924, 9.509, 22.707], [2.088, 7.69, 20.163], [4.8, 6.958, 18.073], [10.463, 9.314, 16.861], [3.639, 4.267, 11.217], [4.098, 8.068, 14.277], [1.884, 7.5, 12.082], [3.231, 1.854, 15.31], [7.716, 1.493, 15.779], [0.804, 1.66, 14.527], [8.587, 0.155, 14.557], [1.686, 3.106, 16.092], [6.431, 5.698, 13.046], [5.052, 10.189, 18.28], [3.79, 8.794, 17.52], [5.752, 8.076, 12.942], [6.677, 2.94, 17.013], [9.825, 5.911, 13.936], [9.158, 7.406, 18.582], [1.771, 1.934, 19.697], [8.339, 4.758, 12.616], [1.484, 4.415, 18.042], [0.068, 10.404, 12.783], [7.813, 6.309, 14.489], [2.347, 0.159, 14.403]]}, "structure_after_r2SCAN": {"cell_angstrom": [10.5, 10.5, 30.0], "elements": "Si O Si O O O O Si Si Si O Si Si O O O O O Si O O O Si Si O O Si O O Si Si O Si O O O O O Si O O Si O O O O O Si Si O O O O Si Si O O O O O O Si Si O O O O Si O Si O O O Hf Hf O Hf Hf O Hf Hf O O O O O O O O O Hf Hf Hf O O O O O O O Hf Hf Hf Hf O O O O Hf O O O Hf O O Hf O O O O O Hf O O O O O Hf O O O O Hf O Hf Hf Hf Hf O O O O O Hf O O O Zr Zr O Zr O O Lu Zr O Zr O O Lu O O O O O O Zr", "tags": "11111001000011011001110101010110000100111000010100101100000111001011101122211121121121111122211112121112121211111212221211212212111211111211122111111111111111111111111", "positions_angstrom": [[7.051, 6.987, 10.182], [3.065, 1.974, 17.673], [4.585, 3.03, 11.681], [2.326, 9.169, 15.562], [7.021, 0.623, 9.729], [4.228, 0.771, 6.394], [3.615, 0.023, 8.748], [9.862, 6.025, 10.383], [8.544, 1.323, 6.51], [1.654, 8.799, 7.014], [7.317, 7.693, 6.491], [6.32, 3.353, 6.546], [8.718, 3.629, 11.394], [7.558, 2.982, 10.492], [10.498, 6.438, 8.935], [5.665, 3.673, 12.686], [9.547, 4.444, 10.269], [3.289, 8.769, 6.845], [4.272, 9.977, 7.363], [6.525, 8.519, 10.491], [4.223, 10.182, 14.15], [7.742, 8.28, 16.084], [1.027, 1.058, 6.225], [6.496, 2.159, 9.567], [3.034, 5.487, 8.411], [6.06, 0.147, 12.365], [7.544, 6.204, 7.134], [8.579, 6.944, 10.711], [8.376, 9.32, 8.374], [5.039, 0.846, 13.424], [9.971, 2.715, 13.93], [3.107, 3.1, 7.52], [0.102, 6.146, 7.355], [7.594, 2.522, 5.961], [7.888, 10.376, 6.094], [0.458, 8.597, 10.925], [9.104, 5.886, 6.827], [1.35, 9.315, 8.556], [0.361, 10.151, 11.144], [9.546, 0.271, 10.465], [0.173, 6.13, 11.836], [2.081, 4.222, 8.055], [1.308, 1.248, 7.831], [0.946, 4.78, 7.048], [2.177, 1.953, 5.447], [3.974, 1.79, 12.597], [8.712, 1.345, 8.154], [6.547, 9.122, 12.017], [7.343, 9.203, 7.094], [6.665, 4.953, 6.553], [8.681, 2.79, 14.9], [1.139, 9.95, 5.967], [8.136, 9.103, 12.404], [2.892, 5.12, 10.044], [8.544, 0.18, 9.278], [5.803, 9.532, 7.486], [6.145, 2.661, 8.024], [0.892, 7.412, 6.706], [7.179, 6.339, 8.712], [9.618, 2.602, 12.329], [1.67, 4.03, 9.636], [9.177, 9.656, 13.486], [2.012, 0.276, 8.942], [4.918, 3.121, 5.709], [2.879, 6.582, 10.684], [10.025, 1.533, 5.865], [1.59, 0.532, 10.498], [9.324, 8.151, 15.946], [5.095, 2.314, 10.336], [3.613, 2.255, 6.22], [6.106, 6.013, 11.03], [9.765, 8.346, 14.323], [1.405, 9.199, 22.566], [8.411, 7.528, 23.696], [-0.328, 5.091, 22.088], [0.004, 8.695, 20.063], [8.388, 2.153, 21.493], [6.728, 4.14, 18.491], [8.42, 4.102, 22.594], [3.036, 5.08, 18.099], [4.961, 7.155, 19.887], [6.661, 6.283, 23.824], [6.635, 5.622, 17.282], [6.784, 0.641, 21.278], [4.909, 1.136, 23.27], [-0.195, 1.542, 17.37], [8.506, 9.906, 19.344], [8.305, 2.084, 19.404], [3.099, 5.687, 20.127], [5.052, 1.439, 19.595], [3.152, -0.2, 23.103], [6.653, -0.2, 23.115], [4.908, 7.536, 23.69], [5.029, 6.136, 14.434], [3.16, 3.154, 21.071], [-0.055, 5.875, 20.1], [3.34, 8.335, 20.145], [3.163, 8.722, 24.406], [5.713, 1.661, 14.691], [8.411, 1.132, 23.286], [-0.382, 5.915, 18.02], [-0.134, 10.266, 18.505], [3.149, 0.686, 19.145], [3.171, 5.095, 22.086], [1.623, 6.879, 18.087], [1.41, 1.136, 23.268], [6.427, 5.622, 20.08], [1.4, 6.629, 21.89], [6.366, 6.87, 15.852], [3.084, 0.673, 21.261], [8.865, 4.344, 18.151], [7.058, 0.338, 17.303], [1.388, 2.171, 21.546], [4.922, 4.108, 22.583], [-0.328, 3.287, 20.917], [-0.35, -0.202, 23.113], [4.902, 6.628, 21.884], [3.161, 6.281, 23.827], [3.166, 4.265, 16.21], [-0.343, 8.718, 24.415], [4.751, 8.198, 15.956], [6.5, 0.01, 19.115], [6.65, 8.721, 24.415], [2.532, 9.204, 12.753], [1.42, 4.106, 22.585], [-0.338, 6.277, 23.833], [6.639, 3.239, 21.01], [6.676, 5.092, 22.086], [9.904, 6.605, 16.082], [4.666, 3.981, 18.345], [0.269, 4.09, 14.398], [4.91, 9.201, 22.554], [4.421, 2.724, 16.416], [1.86, 9.746, 18.373], [-0.424, 2.865, 18.844], [8.516, 8.05, 20.163], [4.926, 2.23, 21.509], [1.407, 7.531, 23.695], [6.447, 8.521, 19.903], [2.363, 6.82, 13.751], [-0.415, 0.814, 21.4], [8.414, 6.625, 21.888], [8.405, 9.195, 22.569], [1.571, 7.468, 20.07], [4.228, 6.765, 18.002], [10.092, 9.176, 16.914], [3.64, 4.231, 11.181], [3.929, 8.021, 14.098], [1.748, 7.469, 11.975], [3.007, 1.728, 15.216], [7.473, 1.42, 15.708], [0.549, 1.591, 14.453], [8.468, 0.127, 14.516], [1.384, 2.87, 16.059], [6.298, 5.536, 12.938], [4.506, 9.832, 18.249], [3.24, 8.541, 17.324], [5.687, 8.082, 12.924], [6.438, 2.884, 16.883], [9.672, 5.865, 13.864], [8.68, 7.15, 18.516], [1.184, 1.551, 19.559], [8.262, 4.72, 12.518], [1.025, 4.203, 17.934], [0.042, 10.302, 12.774], [7.619, 6.188, 14.403], [2.141, 0.126, 14.219]]}, "run_times": ["melt and quench of 2 cells with the learned potential PET-MAD, 64 runs (167 atoms): 2,313 to 8,141 s each on 4 vCPUs (AMD EPYC, Intel Xeon).", "r²SCAN relaxation, 128 runs (167 atoms): 123 to 738 s each on 16 vCPUs (AMD EPYC, Intel Xeon).", "HSE06 single point, 4 runs (167 atoms): 659 to 696 s each on 16 vCPUs (AMD EPYC)."]}